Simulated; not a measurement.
{"formula": "Ti2Zn", "space_group": "I4/mmm", "property": "Bader charges", "method": {"name": "r²SCAN, with Bader's analysis of the density", "program": "our DFT code", "known_error": "In our tests on over 100 crystals, our DFT code's and VASP's mean charges of an element differed by 0.01 e in the median, and by about 0.3 e at most, in perchlorates, where our DFT code's match a calculation with all the electrons."}, "notes": ["A Bader charge is not an oxidation state: in a salt it's usually smaller, and in an alloy it also counts how the atoms share the space.", "Our own script averages the atoms' charges, and gives any maximum of the density on a bond between two like atoms of a non-metal or metalloid to those atoms.", "Electrons between the atoms, as in an electride, count as an atom's unless the density has a maximum there."], "caution": "Some of these results are doubtful; see the notes after them.", "values": {"mean_charges_e": {"Ti": null, "Zn": -1.14}, "mean_basin_volumes_Å3": {"Ti": 13.6, "Zn": 19.5}, "electrons_outside_the_atoms_per_formula_unit": null}, "structure": {"cell": {"a": 3.023, "c": 10.553}, "sites": [["Ti", "4e", 0, 0, 0.3364], ["Zn", "2a", 0, 0, 0]], "relaxed_in": "r²SCAN", "starting_structure": "a calculated one from the Materials Project"}, "ground_state": {"method": "r²SCAN", "program": "our DFT code", "energy_above_hull_meV_per_atom": 0, "magnetic_order": "none"}, "notes_on_the_results": {"notes": ["The density has maxima away from the nuclei, whose 0.31 electrons per formula unit belong to no atom.", "Some are so faint that a small change of the density could remove them. Ti has +0.73 e with them and about +0.57 without, so its charge is not settled.", "The basins leave out 3% of the cell, where the density is under 0.001 electrons per bohr³ or belongs to no atom."]}, "run_times": {"this_property": ["Our DFT code, r²SCAN single point with Bader charges (3 atoms, 4,608 k-points): 10 s on 4 vCPUs (AMD EPYC)."]}}